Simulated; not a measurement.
{"formula": "La3RuGa", "space_group": "Pnma", "property": "relaxed structure and formation energy", "method": {"name": "r²SCAN", "program": "dft", "known_error": "On alloys and other crystals with few anions or none in our tests, it missed measured formation enthalpies by 0.05 eV per atom and volumes by 1.5% on average. Its competing phases and elements may have used any of our builds. Put on one zero, their energies agreed within 0.13 meV per atom in nine of ten, but about one magnetic run in fifty ended in another state."}, "notes": ["A learned potential took the relaxation's first steps, and DFT finished it. No distortion of lower symmetry was looked for, except any that an order of spins or orbitals brings, so the crystal may be unstable against one.", "The hull is built from a list of measured and predicted phases of these elements, in the same method. Most of those were relaxed by a learned potential and then loosely by DFT, which in a few left the potential's cell as it was.", "In our tests the cohesive energies of 22 transition metals missed by 0.4 eV per atom on average, and a compound carries its elements' errors in proportion.", "The states at the Fermi level are averaged over about 0.1 eV.", "A label such as La1 counts that element's sites, in the structure's order.", "The formation energy is relative to double hcp La, hcp Ru and α-Ga.", "Our list of phases has no other structure of this formula, so none was compared."], "values": {"formation_energy_eV_per_atom": -0.484, "energy_above_hull_meV_per_atom": 0, "cohesive_energy_eV_per_atom": 4.67, "band_gap_eV": 0.0, "states_at_fermi_level_per_eV_per_atom": 0.62, "unenhanced_sommerfeld_coefficient_mJ_per_K2_per_mol_of_atoms": 1.46, "density_g_per_cm3": 6.89, "volume_Å3_per_atom": 28.33, "magnetic_order": "none", "dimensions_of_bonding": 3, "is_polar": false, "nearest_neighbours_Å": {"La–Ru": 2.47, "Ru–Ga": 2.81}, "neighbours": {"La1": "3 Ru (1 at 2.86 and 2 at 3.22 Å), 2 Ga at 3.15 and 3.20 Å and 7 La at 3.51 to 3.97 Å", "La2": "1 Ru at 2.47 Å, 2 Ga at 3.39 Å and 8 La at 3.66 to 4.01 Å [2 more Ga at 3.85 Å]", "La3": "2 Ru at 2.93 Å, 3 Ga at 3.19 Å and 7 La at 3.37 to 4.01 Å [1 more Ru at 3.67 Å]", "Ru": "6 La (1 at 2.47 and 5 at 2.86 to 3.22 Å) and 1 Ga at 2.81 Å", "Ga": "1 Ru at 2.81 Å and 7 La at 3.15 to 3.39 Å"}, "lowest_mixture_of_other_formulas": [{"formula": "La5Ga3", "space_group": "P4/ncc", "share_of_atoms": 0.369, "formation_energy_eV_per_atom": -0.557, "structure_is_from": "the Materials Project"}, {"formula": "La2Ru", "space_group": "Pnma", "share_of_atoms": 0.323, "formation_energy_eV_per_atom": -0.319, "structure_is_from": "OQMD"}, {"formula": "La5Ru3Ga2", "space_group": "I2_13", "share_of_atoms": 0.308, "formation_energy_eV_per_atom": -0.526, "structure_is_by_analogy": true}], "energy_above_that_mixture_meV_per_atom": -13}, "structure": {"cell": {"a": 8.732, "b": 5.024, "c": 12.912}, "sites": [["La", "4c", 0.0128, 0.25, 0.1189], ["La", "4c", 0.1714, 0.25, 0.7162], ["La", "4c", 0.3711, 0.25, 0.9962], ["Ru", "4c", 0.2872, 0.25, 0.5415], ["Ga", "4c", 0.1504, 0.25, 0.3444]], "relaxed_in": "r²SCAN", "before_relaxation": {"source": "a guess, made by putting other elements into another crystal's structure, and relaxing or resizing it with learned potentials", "space_group": "Pnma", "cell": {"a": 8.585, "b": 4.996, "c": 13.146}, "sites": [["La", "4c", 0.0129, 0.25, 0.1208], ["La", "4c", 0.1621, 0.25, 0.7146], ["La", "4c", 0.3687, 0.25, 0.9892], ["Ru", "4c", 0.2871, 0.25, 0.5423], ["Ga", "4c", 0.147, 0.25, 0.3442]]}}, "notes_on_the_results": {"notes": ["The relaxed crystal is itself among the listed phases, one built by analogy with a form of La₃RuSb.", "No lower state came from starting with parallel or opposed spins."]}, "run_times": {"relaxation_and_ground_state": ["The learned potential PET-MAD, first guess at the structure, which DFT may not use (20 atoms): 10 s on 4 vCPUs (AMD EPYC).", "r²SCAN single point, 2 runs (20 atoms): 54 s (60 k-points, light settings) and 1.9 min (24 k-points, spin-polarised) on 4 vCPUs (Intel Xeon).", "r²SCAN single point, 9 runs (20 atoms): from 13 s to 32 s (both of those: 60 k-points, spin-polarised, light settings) on 16 vCPUs, summing to 3.3 min.", "r²SCAN relaxation (20 atoms, 72 k-points, 6 steps): 22 s on 16 vCPUs (AMD EPYC).", "r²SCAN single point with band energies (20 atoms, 96 k-points, bands at 84 k-points): 44 s on 16 vCPUs (Intel Xeon).", "Together these used 83 vCPU-minutes."]}}